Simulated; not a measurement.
{"formula": "ScNi3Al9", "space_group": "R32", "property": "optical response and colour of a metal", "method": {"name": "r²SCAN", "program": "dft", "known_error": "In our tests on 21 metals, its reflectance near 633 nm missed the measured one by 4 percentage points in the median, but by 19 to 28 in copper, TiN and AuAl₂, and in an earlier test by 38 in VN."}, "notes": ["The spectrum is that of independent particles, without local fields or spin–orbit coupling. The free electrons' damping isn't calculated, but taken as 0.1 eV. The transitions between bands are smeared by 0.1 eV, and their lifetimes, which would smooth peaks and dips, are left out.", "A reflectance is a flat surface's at normal incidence, and the colour is that of its mirror reflection in daylight. They and ε are means over polarisations. The film is free-standing and has that mean ε, and the sunlight is AM1.5G. The sphere is far smaller than the wavelength, and a value for a range is a mean over photon energy.", "The lowest plasmon is taken as the first energy at which ε₁ rises through zero with an ε₂ under 2, or under 5 if that zero is sharp. The strongest peak of energy loss can lie far higher. Over 8 eV ε₁ often grazes zero, so the plasmon can be many eV wide, and another zero could have counted. Its energy hasn't been tested against measurement."], "structure": {"cell": {"a": 7.174, "c": 27.013}, "sites": [["Sc", "6c", 0, 0, 0.1669], ["Ni", "18f", 0, 0.6603, 0.4187], ["Al", "6c", 0, 0, 0.0532], ["Al", "6c", 0, 0, 0.2805], ["Al", "6c", 0, 0, 0.3888], ["Al", "9d", 0.6655, 0, 0], ["Al", "9e", 0.7856, 0, 0.5], ["Al", "18f", 0, 0.3334, 0.4355]], "relaxed_in": "r²SCAN", "starting_structure": "a guess, made by putting other elements into another crystal's structure, and relaxing or resizing it with learned potentials"}, "values": {"unscreened_plasma_energy_of_free_electrons_eV": 3.4, "least_unscreened_plasma_energy_over_polarisations_eV": 3.15, "polarisation_of_plasmon_and_onset": "across c", "lowest_plasmon_eV": 16.18, "interband_onset_eV": null, "reflectance_percent": {"450 nm": 55, "550 nm": 52, "633 nm": 51, "650 nm": 51}, "permittivity_at_633_nm": {"ε1": 11, "ε2": 23}, "interband_ε2": {"0.5 eV": 27, "0.75 eV": 17, "1 eV": 19, "1.25 eV": 22, "1.5 eV": 24, "2 eV": 23, "3 eV": 24, "5 eV": 8.9}, "colour_CIELAB": {"L*": 77, "a*": 1, "b*": -3, "C*": 3}, "sunlight_absorbed_by_an_opaque_piece_percent": 47, "daylight_through_a_10_nm_film_percent": 18, "width_of_hyperbolic_range_eV": 0.0, "absorption_of_a_small_sphere_in_water_um2_per_um3": {"400 to 700 nm": 9.2, "700 to 1350 nm": 4.1}, "mean_interband_ε2_from_800_to_2500_nm": 21}, "ground_state": {"method": "r²SCAN", "program": "dft", "energy_above_hull_meV_per_atom": 0, "magnetic_order": "none"}, "notes_on_the_results": {"notes": ["The free electrons' plasma energy is 3.40 eV (3.5 across c and 3.1 along c). The plasmon is given for light polarised across c, where the crystal conducts best. That polarisation's ε₁ first rises through zero at 0.71 eV, but with an ε₂ of 22 that is too damped to count as a plasmon. The lowest zero that is sharp, or has little loss, is the plasmon at 16.18 eV.", "Up to 8 eV, the mean ε₂ of the transitions between bands has a local peak of 25 at 2.8 eV. For light polarised across c, the ε₂ of the transitions between bands is already over 1 at 0.3 eV, the lowest energy that is looked at, so no onset is given. A clear window, in which it stays under 1 just above the plasmon, is looked for only where the plasmon lies under 5 eV.", "At 633 nm, depending on the polarisation, it reflects 50% across c and 54% along c, a contrast of 5 points by the unrounded values.", "The absorption of a small sphere of it in water has no strong, clear peak between 0.5 and 5 eV, but rises to 55 μm² per μm³ by 5 eV. The sphere's plasmon needs ε₁ near −3.5 and a small ε₂.", "From 2.89 eV to 3.34 eV, ε₁ is negative for one polarisation and positive for another. But to count as hyperbolic it has to be larger in size than ε₂ in both, and no such range is 0.05 eV wide. Within that stretch it comes nearest at 2.94 eV, where ε is 1.1 + 23i across c and −1.5 + 28i along c."]}, "run_times": {"this_property": ["r²SCAN single point with independent-particle optics (26 atoms, 196 k-points, 254 bands, k·p interpolation between the k-points): 81 s on 16 vCPUs (AMD EPYC)."]}}